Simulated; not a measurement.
{"material": "amorphous SiO₂/largely crystalline HfO₂ with an oxide layer of 50% Ba and 50% Mg", "family": "dipole layers between amorphous silica and largely crystalline hafnia", "design": {"dopant": "Ba", "codopant": "Mg", "share": 50}, "added_cations_1e14_per_cm2": {"Ba": 3.63, "Mg": 3.63}, "method": "Learned potentials made this structure. NEP89 quenched the two films, and PET-MAD relaxed them, and then, with every mass set to 25 u, melted the middle of the stack at 5000 K, held it at 3200 K for 4.5 ps, cooled it to 1400 K in 9 ps and then to 100 K, and relaxed it. r²SCAN at 500 eV (PAW, Γ point, dipole correction) then relaxed it for up to 12 steps, towards 0.12 eV/Å. Atoms tagged 0 stayed where the potentials put them, and those tagged 2 moved as one body. The undoped stacks' and crystalline oxides' values were calculated beforehand in the DFT code, with the same PAW files. A threshold shift is the vacuum step of a blank, which is the same stack with a layer of HfO₂, less this stack's.", "check_against_measurements": "This method missed its check: for six elements, differences between mean shifts were 0.32 V off, where 0.25 was allowed and predicting no change gives 0.44. That supports a large change's direction, and not its size. The other quantities are unchecked. No measured shift was compared for Ba.", "limits": "There is no silicon channel, gate metal or fixed charge, and the layer was put at the interface by hand. The potentials have no explicit long-range electrostatics. PET-MAD's energies favour large dipoles more than r²SCAN's do, so it probably exaggerates differences between layers. The slab's free faces can set its gap. The melt's height is fixed by an assumed volume for each oxide, which the added thickness mostly repeats.", "note": "This is one small glass. Its step scatters from glass to glass by 0.6 to 1.2 V, depending on the layer, so only the mean of many is a prediction. A state's shares are as the DFT code divides it among the atoms, and another division would give other shares.", "zero_of_the_shifts": "The blank only adds HfO₂ to HfO₂, which should shift nothing, yet its vacuum step lies 0.26 ± 0.05 V from that of the stack with no layer, for an unknown cause. So the zero of these shifts is unsure by about that much, and those from the blank were mostly more negative than the measured ones.", "threshold_shift_of_all_cells_V": {"mean": -0.983, "standard_error": 0.074, "cells": 128, "mean_from_the_stack_with_no_layer": -0.718}, "r2SCAN": {"vacuum_step_hafnia_less_silica_eV": 0.625, "slab_gap_eV": 3.426, "highest_filled_state_shares": {"Si": 0.0, "O": 0.96, "Hf": 0.04, "Ba": 0.0, "Mg": 0.0}, "lowest_empty_state_shares": {"Si": 0.29, "O": 0.67, "Hf": 0.0, "Ba": 0.03, "Mg": 0.0}, "threshold_shift_V": -2.251, "largest_force_left_eV_per_angstrom": 0.113, "dopants": {"Ba": {"effective_coordination_number": 5.46, "oxygen_bond_angstrom": 2.691, "share_of_its_oxygens_on_Si": 0.52, "share_of_its_oxygens_on_Hf": 0.52}, "Mg": {"effective_coordination_number": 4.04, "oxygen_bond_angstrom": 1.992, "share_of_its_oxygens_on_Si": 0.35, "share_of_its_oxygens_on_Hf": 0.71}}, "Si_O_Si_bridges": 43, "oxygens_on_one_Si": 10, "O_O_bonds": 0}, "structure_from_the_learned_potentials": {"cell_angstrom": [10.5, 10.5, 29.0], "elements": "Si Si O O Si O O Si O Si Si Si O O O O Si Si O O O O Si O O O O O Si O Si O O O O O Si O Si O Si O O O O O O O O O Si O Si Si Si Si O Si O O O O O Si Si O O O O O O Si O O O O O O Hf O O O O O Hf O O Hf O Hf O O Hf O O O Hf Hf O Hf Hf O O Hf O O O O Hf Hf O Hf Hf Hf O O O O Hf O O O O O O O Hf O Hf Hf O O Hf O O O O Hf Hf Hf O Hf O O Ba Ba O Ba O Mg O Mg Ba O Mg O Mg O O O", "tags": "1001111011100101110100101010010110101001110001111110100011100001001110101122122121122222211111211212222112122221212111122211111121222121212111221111111111111111", "positions_angstrom": [[6.869, 3.597, 12.27], [10.06, 7.42, 6.336], [2.42, 7.739, 7.474], [3.556, 8.128, 9.814], [1.4, 3.217, 13.875], [0.744, 3.345, 9.621], [5.828, 5.697, 9.798], [6.4, 3.985, 6.882], [5.798, 10.1, 10.732], [4.058, 2.569, 15.026], [9.172, 0.858, 12.074], [7.18, 6.887, 6.03], [9.618, 8.591, 7.388], [4.37, 1.44, 13.898], [2.889, 2.609, 8.399], [0.756, 9.318, 9.711], [0.89, 2.506, 11.018], [7.316, 4.973, 9.569], [6.654, 5.325, 5.94], [9.689, 7.863, 11.127], [2.307, 5.9, 5.679], [6.117, 7.909, 5.299], [4.766, 5.226, 10.925], [0.992, 3.598, 6.873], [4.017, 4.03, 10.105], [8.722, 7.001, 5.47], [8.142, 0.792, 10.761], [6.251, 1.048, 8.446], [8.091, 9.01, 7.753], [5.487, 4.605, 12.23], [3.432, 8.661, 8.325], [1.734, 1.087, 10.575], [1.106, 1.706, 14.341], [0.709, 1.144, 8.32], [7.487, 3.891, 10.766], [4.889, 4.062, 7.452], [8.372, 6.967, 11.302], [2.571, 5.163, 8.153], [4.986, 8.916, 5.924], [1.777, 8.262, 11.852], [1.522, 0.128, 9.227], [0.337, 4.374, 14.265], [0.806, 8.001, 5.432], [0.138, 6.085, 7.097], [6.625, 2.439, 6.301], [6.331, 9.582, 13.395], [6.366, 2.104, 12.234], [8.638, 6.03, 12.545], [9.973, 2.213, 11.655], [8.338, 6.173, 9.865], [3.254, 7.788, 11.343], [2.778, 10.134, 8.317], [0.363, 8.897, 11.227], [1.266, 2.675, 8.207], [3.678, 4.028, 8.519], [6.469, 0.862, 6.822], [3.612, 6.209, 11.507], [5.973, 8.989, 12.007], [7.585, 3.859, 13.68], [7.447, 4.266, 8.082], [7.717, 10.283, 6.765], [4.834, 8.659, 7.53], [3.55, 8.438, 5.238], [6.997, 0.215, 9.786], [1.484, 5.181, 6.927], [7.299, 7.582, 7.515], [1.782, 3.19, 12.187], [7.789, 9.423, 9.238], [8.579, 0.91, 13.523], [5.354, 0.035, 5.897], [6.953, 7.796, 11.492], [2.321, 7.546, 5.86], [5.237, 1.119, 18.497], [7.31, 6.409, 15.142], [3.662, 4.357, 23.711], [6.107, 7.851, 23.759], [7.421, 0.809, 20.096], [6.427, 6.099, 21.947], [7.544, 0.851, 22.227], [3.267, 9.602, 18.646], [3.706, 6.096, 21.751], [2.835, 7.114, 15.816], [10.068, 8.159, 19.571], [8.961, 9.599, 21.75], [7.544, 4.35, 22.233], [8.915, 7.852, 23.708], [3.661, 0.852, 23.702], [2.296, 7.848, 22.229], [6.102, 0.847, 23.752], [3.469, 7.872, 17.721], [7.205, 2.902, 17.85], [2.478, 2.94, 18.506], [8.488, 9.54, 19.619], [4.37, 8.532, 12.241], [8.909, 0.853, 23.703], [7.308, 7.829, 20.144], [1.136, 9.567, 19.126], [10.209, 6.099, 23.336], [2.229, 6.046, 18.206], [2.296, 4.35, 22.233], [4.96, 9.597, 23.33], [6.426, 2.601, 21.945], [1.181, 9.6, 21.949], [8.86, 5.372, 14.428], [4.801, 9.037, 16.529], [6.106, 4.346, 23.762], [9.845, 6.9, 15.544], [8.954, 2.604, 21.751], [4.958, 6.098, 23.338], [2.292, 0.851, 22.231], [3.705, 2.607, 21.752], [0.741, 6.405, 19.724], [7.547, 7.849, 22.232], [6.339, 2.576, 19.556], [1.176, 6.099, 21.942], [2.01, 0.872, 20.06], [6.826, 1.091, 15.748], [10.021, 0.264, 19.278], [0.9, 2.574, 19.707], [8.913, 4.357, 23.708], [3.708, 9.597, 21.746], [1.175, 2.6, 21.941], [2.065, 7.835, 20.096], [10.219, 5.765, 18.069], [7.619, 4.325, 20.042], [1.525, 4.466, 20.21], [3.152, 1.107, 18.129], [1.216, 8.294, 17.438], [10.208, 9.598, 23.338], [6.338, 6.075, 19.604], [0.857, 7.847, 23.758], [0.852, 0.851, 23.76], [4.958, 2.6, 23.337], [7.713, 9.305, 17.636], [0.856, 4.347, 23.759], [10.006, 2.951, 18.444], [3.665, 7.85, 23.701], [6.105, 10.402, 17.105], [10.206, 2.6, 23.336], [1.011, 6.561, 16.545], [8.694, 4.05, 16.089], [8.659, 4.379, 18.062], [6.432, 9.598, 21.939], [8.955, 6.101, 21.75], [4.947, 6.074, 14.58], [2.646, 10.04, 14.84], [10.334, 10.162, 12.052], [9.792, 1.385, 16.144], [3.672, 1.56, 16.259], [8.089, 7.376, 16.638], [2.872, 3.615, 14.52], [3.33, 4.664, 19.028], [4.125, 1.656, 11.431], [1.419, 0.411, 17.409], [6.965, 3.106, 15.854], [5.124, 4.2, 19.565], [6.624, 0.907, 13.791], [7.452, 6.062, 17.983], [5.198, 3.616, 15.435], [4.766, 6.75, 18.645]]}, "structure_after_r2SCAN": {"cell_angstrom": [10.5, 10.5, 29.0], "elements": "Si Si O O Si O O Si O Si Si Si O O O O Si Si O O O O Si O O O O O Si O Si O O O O O Si O Si O Si O O O O O O O O O Si O Si Si Si Si O Si O O O O O Si Si O O O O O O Si O O O O O O Hf O O O O O Hf O O Hf O Hf O O Hf O O O Hf Hf O Hf Hf O O Hf O O O O Hf Hf O Hf Hf Hf O O O O Hf O O O O O O O Hf O Hf Hf O O Hf O O O O Hf Hf Hf O Hf O O Ba Ba O Ba O Mg O Mg Ba O Mg O Mg O O O", "tags": "1001111011100101110100101010010110101001110001111110100011100001001110101122122121122222211111211212222112122221212111122211111121222121212111221111111111111111", "positions_angstrom": [[6.903, 3.624, 12.257], [10.06, 7.42, 6.336], [2.42, 7.739, 7.474], [3.557, 8.123, 9.806], [1.401, 3.363, 13.888], [0.749, 3.364, 9.607], [5.828, 5.704, 9.775], [6.4, 3.985, 6.882], [5.776, 10.105, 10.694], [4.091, 2.662, 14.983], [9.183, 0.868, 12.076], [7.18, 6.887, 6.03], [9.618, 8.591, 7.388], [4.371, 1.51, 13.867], [2.889, 2.609, 8.399], [0.774, 9.342, 9.717], [0.89, 2.549, 11.023], [7.325, 4.994, 9.56], [6.654, 5.325, 5.94], [9.672, 7.913, 11.087], [2.307, 5.9, 5.679], [6.117, 7.909, 5.299], [4.783, 5.225, 10.917], [0.992, 3.598, 6.873], [4.034, 4.028, 10.095], [8.722, 7.001, 5.47], [8.153, 0.768, 10.758], [6.251, 1.048, 8.446], [8.091, 9.01, 7.753], [5.518, 4.63, 12.217], [3.432, 8.661, 8.325], [1.742, 1.126, 10.573], [1.014, 1.888, 14.376], [0.709, 1.144, 8.32], [7.516, 3.922, 10.749], [4.889, 4.062, 7.452], [8.372, 6.994, 11.259], [2.571, 5.163, 8.153], [4.986, 8.916, 5.924], [1.778, 8.248, 11.831], [1.538, 0.152, 9.241], [0.434, 4.615, 14.235], [0.806, 8.001, 5.432], [0.138, 6.085, 7.097], [6.625, 2.439, 6.301], [6.367, 9.622, 13.329], [6.392, 2.132, 12.191], [8.641, 6.04, 12.478], [9.962, 2.218, 11.607], [8.343, 6.206, 9.814], [3.259, 7.777, 11.337], [2.778, 10.134, 8.317], [0.37, 8.913, 11.229], [1.266, 2.675, 8.207], [3.678, 4.028, 8.519], [6.469, 0.862, 6.822], [3.611, 6.198, 11.474], [5.974, 9.002, 11.968], [7.644, 3.886, 13.646], [7.447, 4.266, 8.082], [7.717, 10.283, 6.765], [4.834, 8.659, 7.53], [3.55, 8.438, 5.238], [6.997, 0.218, 9.788], [1.484, 5.181, 6.927], [7.299, 7.582, 7.515], [1.758, 3.26, 12.182], [7.782, 9.426, 9.228], [8.586, 0.931, 13.516], [5.354, 0.035, 5.897], [6.942, 7.804, 11.441], [2.321, 7.546, 5.86], [5.255, 1.226, 18.447], [7.311, 6.482, 15.055], [3.71, 4.47, 23.611], [6.156, 7.964, 23.659], [7.47, 0.907, 19.993], [6.476, 6.212, 21.847], [7.592, 0.964, 22.127], [3.285, 9.698, 18.564], [3.755, 6.209, 21.651], [2.835, 7.204, 15.722], [10.104, 8.251, 19.524], [9.009, 9.712, 21.65], [7.593, 4.464, 22.133], [8.963, 7.965, 23.608], [3.709, 0.965, 23.602], [2.344, 7.962, 22.129], [6.151, 0.96, 23.652], [3.466, 7.957, 17.647], [7.261, 2.98, 17.767], [2.487, 3.043, 18.41], [8.51, 9.62, 19.52], [4.386, 8.52, 12.215], [8.957, 0.966, 23.603], [7.33, 7.929, 20.042], [1.157, 9.654, 19.013], [10.257, 6.212, 23.236], [2.26, 6.134, 18.085], [2.344, 4.464, 22.133], [5.009, 9.71, 23.23], [6.474, 2.714, 21.845], [1.229, 9.713, 21.849], [8.882, 5.462, 14.402], [4.807, 9.137, 16.446], [6.155, 4.459, 23.662], [9.826, 7.021, 15.489], [9.003, 2.718, 21.651], [5.006, 6.211, 23.238], [2.341, 0.964, 22.131], [3.754, 2.72, 21.652], [0.776, 6.515, 19.643], [7.596, 7.962, 22.132], [6.378, 2.672, 19.472], [1.225, 6.212, 21.842], [1.987, 0.979, 19.95], [6.817, 1.154, 15.71], [10.012, 0.317, 18.995], [0.942, 2.724, 19.644], [8.961, 4.47, 23.608], [3.757, 9.71, 21.646], [1.224, 2.713, 21.841], [2.123, 7.922, 19.969], [10.254, 5.852, 17.997], [7.651, 4.442, 19.945], [1.59, 4.59, 20.119], [3.189, 1.211, 18.095], [1.22, 8.368, 17.352], [10.256, 9.712, 23.238], [6.357, 6.182, 19.515], [0.906, 7.96, 23.658], [0.9, 0.964, 23.66], [5.006, 2.713, 23.238], [7.718, 9.385, 17.544], [0.904, 4.46, 23.659], [10.019, 3.073, 18.422], [3.713, 7.963, 23.601], [6.099, 10.475, 17.062], [10.255, 2.713, 23.236], [1.018, 6.63, 16.45], [8.746, 4.139, 16.021], [8.68, 4.498, 17.996], [6.48, 9.711, 21.839], [9.003, 6.214, 21.65], [4.934, 6.158, 14.56], [2.525, 10.2, 14.912], [10.365, 10.182, 12.063], [9.749, 1.398, 16.287], [3.712, 1.687, 16.228], [8.061, 7.498, 16.552], [2.904, 3.706, 14.483], [3.365, 4.753, 18.901], [4.128, 1.678, 11.467], [1.507, 0.484, 17.267], [7.012, 3.176, 15.781], [5.158, 4.296, 19.442], [6.636, 0.94, 13.77], [7.47, 6.16, 17.893], [5.252, 3.703, 15.341], [4.81, 6.853, 18.516]]}, "run_times": ["melt and quench of 2 cells with the learned potential PET-MAD, 64 runs (160 atoms): 2,010 to 4,848 s each on 4 vCPUs (AMD EPYC, Intel Xeon).", "r²SCAN relaxation, 128 runs (160 atoms): 110 to 1,041 s each on 16 vCPUs (AMD EPYC, Intel Xeon).", "HSE06 single point, 4 runs (160 atoms): 398 to 559 s each on 16 vCPUs (AMD EPYC)."]}